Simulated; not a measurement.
{"formula": "La2Pd5Zn4", "space_group": "Fmmm", "property": "optical response and colour of a metal", "method": {"name": "r²SCAN", "program": "dft", "known_error": "In our tests on 21 metals, its reflectance near 633 nm missed the measured one by 4 percentage points in the median, but by 19 to 28 in copper, TiN and AuAl₂, and in an earlier test by 38 in VN."}, "notes": ["The spectrum is that of independent particles, without local fields or spin–orbit coupling. The free electrons' damping isn't calculated, but taken as 0.1 eV. The transitions between bands are smeared by 0.1 eV, and their lifetimes, which would smooth peaks and dips, are left out.", "A reflectance is a flat surface's at normal incidence, and the colour is that of its mirror reflection in daylight. They and ε are means over polarisations. The film is free-standing and has that mean ε, and the sunlight is AM1.5G. The sphere is far smaller than the wavelength, and a value for a range is a mean over photon energy.", "r²SCAN misplaces the f levels of La, so the transitions from or to them are unreliable.", "The lowest plasmon is taken as the first energy at which ε₁ rises through zero with an ε₂ under 2, or under 5 if that zero is sharp. The strongest peak of energy loss can lie far higher. Over 8 eV ε₁ often grazes zero, so the plasmon can be many eV wide, and another zero could have counted. Its energy hasn't been tested against measurement."], "values": {"unscreened_plasma_energy_of_free_electrons_eV": 3.26, "least_unscreened_plasma_energy_over_polarisations_eV": 2.59, "polarisation_of_plasmon_and_onset": "along c", "lowest_plasmon_eV": 9.29, "interband_onset_eV": null, "reflectance_percent": {"450 nm": 52, "550 nm": 55, "633 nm": 57, "650 nm": 58}, "permittivity_at_633_nm": {"ε1": -3.0, "ε2": 13}, "interband_ε2": {"0.5 eV": 91, "0.75 eV": 51, "1 eV": 36, "1.25 eV": 28, "1.5 eV": 24, "2 eV": 13, "3 eV": 11, "5 eV": 6.4}, "plasmonic_quality_−ε1/ε2_at_633_nm": 0.22, "colour_CIELAB": {"L*": 79, "a*": 0, "b*": 3, "C*": 3}, "sunlight_absorbed_by_an_opaque_piece_percent": 39, "daylight_through_a_10_nm_film_percent": 29, "width_of_hyperbolic_range_eV": 0.0, "absorption_of_a_small_sphere_in_water_um2_per_um3": {"400 to 700 nm": 20, "700 to 1350 nm": 4.6}, "mean_interband_ε2_from_800_to_2500_nm": 40}, "structure": {"cell": {"a": 5.703, "b": 9.426, "c": 15.54}, "sites": [["La", "8i", 0, 0, 0.3676], ["Pd", "4a", 0, 0, 0], ["Pd", "8e", 0.25, 0.25, 0], ["Pd", "8f", 0.25, 0.25, 0.25], ["Zn", "16m", 0, 0.1562, 0.1292]], "relaxed_in": "r²SCAN", "starting_structure": "a calculated one from the Alexandria database"}, "ground_state": {"method": "r²SCAN", "program": "dft", "energy_above_hull_meV_per_atom": 40, "magnetic_order": "none"}, "notes_on_the_results": {"notes": ["The free electrons' plasma energy is 3.26 eV (3.0 along a, 2.6 along b and 4.0 along c). The plasmon is given for light polarised along c, where the crystal conducts best. That polarisation's ε₁ first rises through zero at 3.75 eV, but with an ε₂ of 6.6 that is too damped to count as a plasmon. The lowest zero that is sharp, or has little loss, is the plasmon at 9.29 eV.", "For light polarised along c, the ε₂ of the transitions between bands is already over 1 at 0.3 eV, the lowest energy that is looked at, so no onset is given. A clear window, in which it stays under 1 just above the plasmon, is looked for only where the plasmon lies under 5 eV.", "At 633 nm, by axis, ε is 1.4 + 16i along a, 1.0 + 16i along b and −11 + 8.4i along c. Depending on the polarisation, it reflects 49% along a, 49% along b and 73% along c, a contrast of 24 points.", "The absorption of a small sphere of it in water has no strong, clear peak between 0.5 and 5 eV, but rises to 77 μm² per μm³ by 5 eV. The sphere's plasmon needs ε₁ near −3.5 and a small ε₂.", "From 0.82 eV to 1.49 eV, ε₁ is negative for one polarisation and positive for another, and that is the widest of several such stretches. But to count as hyperbolic it has to be larger in size than ε₂ in both, and no such range is 0.05 eV wide. Within that stretch it comes nearest at 1.12 eV, where ε is 6.6 + 29i along a, 1.0 + 25i along b and −45 + 39i along c."]}, "run_times": {"this_property": ["r²SCAN single point with independent-particle optics (11 atoms, 288 k-points, 144-point k-mesh for the optics, 192 bands, k·p interpolation between the k-points): 2.7 min on 4 vCPUs (AMD EPYC)."]}}